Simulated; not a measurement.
{"material": "amorphous SiO₂/largely crystalline HfO₂ with an oxide layer of 75% Sc and 25% Zr", "family": "dipole layers between amorphous silica and largely crystalline hafnia", "design": {"dopant": "Sc", "codopant": "Zr", "share": 25}, "added_cations_1e14_per_cm2": {"Sc": 5.44, "Zr": 1.81}, "method": "Learned potentials made this structure. NEP89 quenched the two films, and PET-MAD relaxed them, and then, with every mass set to 25 u, melted the middle of the stack at 5000 K, held it at 3200 K for 4.5 ps, cooled it to 1400 K in 9 ps and then to 100 K, and relaxed it. r²SCAN at 500 eV (PAW, Γ point, dipole correction) then relaxed it for up to 12 steps, towards 0.12 eV/Å. Atoms tagged 0 stayed where the potentials put them, and those tagged 2 moved as one body. The undoped stacks' and crystalline oxides' values were calculated beforehand in the DFT code, with the same PAW files. A threshold shift is the vacuum step of a blank, which is the same stack with a layer of HfO₂, less this stack's.", "check_against_measurements": "This method missed its check: for six elements, differences between mean shifts were 0.32 V off, where 0.25 was allowed and predicting no change gives 0.44. That supports a large change's direction, and not its size. The other quantities are unchecked. Measured with Sc alone, in other stacks: −0.05 V for a whole film of its oxide, with fixed charge taken out (Adachi et al., ECS Transactions 11(4), 157, 2007). No measured shift was compared for Zr.", "limits": "There is no silicon channel, gate metal or fixed charge, and the layer was put at the interface by hand. The potentials have no explicit long-range electrostatics. PET-MAD's energies favour large dipoles more than r²SCAN's do, so it probably exaggerates differences between layers. The slab's free faces can set its gap. The melt's height is fixed by an assumed volume for each oxide, which the added thickness mostly repeats.", "note": "This is one small glass. Its step scatters from glass to glass by 0.6 to 1.2 V, depending on the layer, so only the mean of many is a prediction. A state's shares are as the DFT code divides it among the atoms, and another division would give other shares.", "zero_of_the_shifts": "The blank only adds HfO₂ to HfO₂, which should shift nothing, yet its vacuum step lies 0.26 ± 0.05 V from that of the stack with no layer, for an unknown cause. So the zero of these shifts is unsure by about that much, and those from the blank were mostly more negative than the measured ones. This layer's mean shift is negative from the blank and positive from the stack with no layer, so the calculation doesn't show which way it moves a threshold.", "threshold_shift_of_all_cells_V": {"mean": -0.124, "standard_error": 0.065, "cells": 127, "mean_from_the_stack_with_no_layer": 0.14}, "r2SCAN": {"vacuum_step_hafnia_less_silica_eV": -1.609, "slab_gap_eV": 3.775, "highest_filled_state_shares": {"O": 0.95, "Si": 0.03, "Hf": 0.01, "Sc": 0.0, "Zr": 0.01}, "lowest_empty_state_shares": {"O": 0.25, "Si": 0.01, "Hf": 0.11, "Sc": 0.56, "Zr": 0.08}, "threshold_shift_V": 0.38, "largest_force_left_eV_per_angstrom": 0.266, "dopants": {"Sc": {"effective_coordination_number": 5.11, "oxygen_bond_angstrom": 2.102, "share_of_its_oxygens_on_Si": 0.32, "share_of_its_oxygens_on_Hf": 0.68}, "Zr": {"effective_coordination_number": 5.35, "oxygen_bond_angstrom": 2.073, "share_of_its_oxygens_on_Si": 0.36, "share_of_its_oxygens_on_Hf": 0.73}}, "Si_O_Si_bridges": 42, "oxygens_on_one_Si": 12, "O_O_bonds": 0}, "structure_from_the_learned_potentials": {"cell_angstrom": [10.5, 10.5, 29.0], "elements": "O Si O O Si Si O O O O O Si O Si O Si O O Si O O O O Si Si O Si O Si O Si O O O Si Si O O Si O O O Si O Si O Si Si Si O O O Si Si O O O Si O O O O O O O Si O O O O O O O O O Hf Hf O O O O O O O O Hf O O O O O O O Hf O O O O O O Hf Hf O O O O Hf O Hf Hf O O O Hf Hf O O O O Hf O O O Hf O Hf O O O Hf Hf Hf O Hf O Hf O Hf Hf Hf Hf O O Hf Sc O O O O Sc O Sc Zr O Zr O Sc O O Sc O O Sc O O", "tags": "100000110010011000101101101111001010101110010001001100001110001000001010212211122222122112221212211112211111122111121221112122222222221111221111111111111111111111111", "positions_angstrom": [[8.347, 9.391, 9.861], [5.124, 1.172, 6.437], [5.323, 3.706, 8.775], [8.865, 1.651, 6.14], [7.66, 2.62, 6.658], [10.136, 1.412, 7.11], [8.82, 0.643, 13.135], [3.869, 0.515, 10.544], [8.237, 4.099, 6.406], [4.528, 6.225, 8.781], [2.084, 8.681, 15.731], [8.641, 9.618, 8.266], [7.549, 8.554, 5.415], [3.147, 8.667, 14.515], [1.104, 0.268, 13.333], [0.167, 6.698, 8.801], [8.772, 8.165, 7.564], [3.753, 8.69, 9.242], [2.955, 10.042, 9.641], [9.89, 0.076, 7.988], [10.357, 4.368, 10.397], [4.975, 4.873, 15.025], [0.75, 8.021, 8.004], [7.223, 6.314, 12.469], [1.385, 9.439, 12.23], [2.434, 0.303, 8.3], [7.06, 8.803, 10.706], [7.356, 7.907, 12.017], [2.701, 3.206, 11.175], [3.276, 4.317, 10.142], [5.025, 7.752, 8.825], [9.002, 6.321, 5.596], [6.243, 1.925, 10.551], [10.246, 2.674, 8.138], [9.955, 10.116, 13.553], [6.013, 2.256, 8.972], [10.342, 8.968, 12.449], [3.163, 4.462, 7.377], [10.496, 2.84, 9.839], [0.198, 5.782, 12.765], [6.052, 9.996, 11.025], [3.552, 1.296, 6.056], [1.809, 5.321, 7.075], [5.886, 0.951, 12.919], [9.44, 5.14, 6.624], [1.423, 5.681, 8.628], [2.34, 0.419, 6.691], [9.972, 5.646, 11.33], [8.935, 7.883, 5.956], [7.305, 10.165, 7.542], [1.739, 9.677, 10.688], [7.415, 6.442, 14.08], [4.047, 4.688, 8.769], [1.264, 8.144, 6.455], [5.156, 1.198, 8.074], [0.493, 4.634, 6.355], [6.291, 7.747, 9.774], [5.191, 0.898, 11.413], [9.348, 2.05, 10.658], [9.471, 5.82, 8.102], [0.996, 1.225, 6.285], [10.416, 8.448, 5.552], [8.382, 5.526, 11.642], [2.024, 6.709, 6.209], [6.22, 2.295, 5.946], [6.49, 9.203, 6.494], [7.465, 2.416, 8.263], [5.609, 8.139, 7.349], [10.309, 6.934, 10.352], [2.268, 9.375, 6.168], [1.54, 2.385, 10.293], [5.518, 10.246, 5.759], [4.426, 5.057, 23.535], [0.687, 3.186, 18.004], [6.91, 10.306, 21.768], [8.385, 3.306, 23.154], [9.656, 6.702, 19.479], [1.581, 5.294, 15.906], [10.388, 8.576, 19.913], [1.66, 3.303, 21.769], [4.428, 8.555, 23.532], [6.907, 3.307, 21.772], [9.632, 3.314, 21.567], [4.428, 1.556, 23.532], [3.326, 4.388, 18.073], [5.795, 5.057, 22.062], [4.385, 10.308, 21.575], [4.083, 2.495, 11.902], [5.615, 1.605, 19.887], [1.66, 6.803, 21.771], [1.986, 1.551, 23.582], [9.68, 1.558, 23.521], [5.596, 8.881, 19.734], [0.546, 5.053, 22.054], [5.642, 3.242, 17.737], [7.24, 8.557, 23.583], [1.985, 5.05, 23.584], [8.688, 2.596, 17.425], [3.13, 1.686, 16.81], [3.807, 10.211, 14.599], [9.422, 10.404, 19.54], [0.55, 8.552, 22.051], [4.381, 6.808, 21.576], [5.66, 4.929, 19.875], [0.747, 1.221, 16.033], [7.285, 3.251, 13.558], [8.091, 3.394, 15.465], [5.467, 0.102, 17.683], [5.909, 6.796, 15.298], [0.55, 1.552, 22.051], [7.24, 1.555, 23.582], [8.28, 1.627, 19.737], [3.084, 1.773, 19.463], [6.803, 5.527, 18.286], [1.63, 1.301, 18.116], [1.986, 8.554, 23.582], [7.489, 1.308, 15.73], [6.909, 6.806, 21.772], [1.662, 10.303, 21.766], [1.458, 5.003, 17.821], [8.086, 10.172, 17.999], [7.404, 4.995, 16.433], [9.678, 5.058, 23.528], [9.557, 3.173, 19.334], [9.68, 8.554, 23.523], [8.386, 6.804, 23.155], [4.38, 3.311, 21.577], [9.633, 6.807, 21.566], [7.238, 5.056, 23.585], [3.131, 3.302, 23.161], [8.386, 10.304, 23.152], [5.797, 1.555, 22.06], [9.636, 10.306, 21.566], [3.132, 10.302, 23.158], [8.487, 4.875, 19.235], [4.467, 3.3, 19.471], [2.622, 9.841, 18.502], [4.13, 3.501, 16.212], [3.132, 6.802, 23.161], [5.798, 8.556, 22.06], [4.36, 10.432, 19.394], [0.437, 5.027, 19.839], [0.33, 1.432, 19.867], [2.359, 1.237, 14.959], [9.333, 0.486, 16.383], [4.239, 7.52, 14.565], [2.592, 3.16, 14.766], [5.665, 6.907, 17.32], [7.917, 7.276, 18.624], [7.98, 1.968, 12.024], [0.584, 6.862, 17.995], [5.348, 3.782, 13.247], [1.014, 4.529, 14.09], [1.949, 3.847, 12.432], [5.907, 0.312, 14.884], [5.028, 2.161, 15.074], [6.507, 8.774, 17.852], [6.367, 8.925, 15.648], [0.128, 10.281, 17.889], [1.339, 8.68, 17.516], [5.864, 5.428, 12.292], [9.882, 3.608, 14.748], [6.942, 1.528, 18.143], [9.688, 9.629, 15.048], [2.486, 8.569, 13.013]]}, "structure_after_r2SCAN": {"cell_angstrom": [10.5, 10.5, 29.0], "elements": "O Si O O Si Si O O O O O Si O Si O Si O O Si O O O O Si Si O Si O Si O Si O O O Si Si O O Si O O O Si O Si O Si Si Si O O O Si Si O O O Si O O O O O O O Si O O O O O O O O O Hf Hf O O O O O O O O Hf O O O O O O O Hf O O O O O O Hf Hf O O O O Hf O Hf Hf O O O Hf Hf O O O O Hf O O O Hf O Hf O O O Hf Hf Hf O Hf O Hf O Hf Hf Hf Hf O O Hf Sc O O O O Sc O Sc Zr O Zr O Sc O O Sc O O Sc O O", "tags": "100000110010011000101101101111001010101110010001001100001110001000001010212211122222122112221212211112211111122111121221112122222222221111221111111111111111111111111", "positions_angstrom": [[8.433, 9.34, 9.859], [5.124, 1.172, 6.437], [5.323, 3.706, 8.775], [8.865, 1.651, 6.14], [7.66, 2.62, 6.658], [10.136, 1.412, 7.11], [8.934, 0.684, 13.5], [3.794, 0.401, 10.676], [8.237, 4.099, 6.406], [4.528, 6.225, 8.781], [1.994, 8.357, 15.349], [8.641, 9.618, 8.266], [7.549, 8.554, 5.415], [3.051, 8.524, 14.158], [1.099, 0.143, 13.162], [0.167, 6.698, 8.801], [8.772, 8.165, 7.564], [3.753, 8.69, 9.242], [2.91, 10.015, 9.624], [9.89, 0.076, 7.988], [10.174, 4.356, 10.322], [4.851, 4.859, 14.668], [0.75, 8.021, 8.004], [7.081, 6.281, 12.217], [1.243, 9.338, 12.018], [2.434, 0.303, 8.3], [7.136, 8.726, 10.631], [7.313, 7.918, 12.011], [2.509, 3.35, 11.126], [3.197, 4.34, 10.06], [5.025, 7.752, 8.825], [9.002, 6.321, 5.596], [6.116, 1.915, 10.563], [10.246, 2.674, 8.138], [10.038, 10.015, 13.582], [6.013, 2.256, 8.972], [10.184, 8.948, 12.353], [3.163, 4.462, 7.377], [10.362, 2.819, 9.841], [-0.236, 5.85, 12.707], [6.153, 9.964, 10.809], [3.552, 1.296, 6.056], [1.809, 5.321, 7.075], [5.802, 0.809, 12.829], [9.44, 5.14, 6.624], [1.423, 5.681, 8.628], [2.34, 0.419, 6.691], [9.759, 5.656, 11.196], [8.935, 7.883, 5.956], [7.305, 10.165, 7.542], [1.569, 9.66, 10.494], [7.346, 6.15, 13.82], [4.047, 4.688, 8.769], [1.264, 8.144, 6.455], [5.156, 1.198, 8.074], [0.493, 4.634, 6.355], [6.337, 7.688, 9.722], [5.242, 0.688, 11.319], [9.232, 2.003, 10.7], [9.471, 5.82, 8.102], [0.996, 1.225, 6.285], [10.416, 8.448, 5.552], [8.146, 5.566, 11.239], [2.024, 6.709, 6.209], [6.22, 2.295, 5.946], [6.49, 9.203, 6.494], [7.465, 2.416, 8.263], [5.609, 8.139, 7.349], [10.279, 6.955, 10.328], [2.268, 9.375, 6.168], [1.393, 2.409, 10.334], [5.518, 10.246, 5.759], [4.014, 5.219, 23.085], [0.323, 3.399, 17.581], [6.498, 10.468, 21.318], [7.973, 3.468, 22.704], [9.296, 6.909, 19.017], [1.764, 5.23, 15.612], [9.992, 8.758, 19.465], [1.249, 3.465, 21.319], [4.016, 8.717, 23.082], [6.496, 3.469, 21.322], [9.221, 3.477, 21.117], [4.017, 1.718, 23.082], [2.981, 4.58, 17.811], [5.384, 5.219, 21.612], [3.974, 10.47, 21.125], [3.783, 2.654, 11.898], [5.233, 1.694, 19.39], [1.249, 6.965, 21.321], [1.574, 1.713, 23.132], [9.268, 1.72, 23.071], [5.156, 9.057, 19.28], [0.135, 5.215, 21.604], [5.279, 3.469, 17.311], [6.828, 8.719, 23.133], [1.573, 5.213, 23.134], [8.289, 2.896, 17.038], [2.777, 2.026, 16.577], [3.604, 10.095, 14.321], [8.991, 10.588, 19.096], [0.138, 8.714, 21.602], [3.97, 6.97, 21.126], [5.239, 5.042, 19.5], [0.593, 1.216, 15.635], [7.064, 3.256, 13.204], [7.737, 3.688, 15.128], [5.062, 0.232, 17.11], [5.845, 6.803, 15.011], [0.139, 1.714, 21.601], [6.829, 1.717, 23.132], [7.885, 1.83, 19.287], [2.688, 1.853, 19.134], [6.399, 5.682, 17.998], [1.228, 1.444, 17.739], [1.574, 8.716, 23.132], [7.122, 1.546, 15.417], [6.498, 6.968, 21.322], [1.251, 10.466, 21.316], [1.143, 5.19, 17.517], [7.665, 10.364, 17.552], [7.113, 5.289, 16.166], [9.267, 5.22, 23.078], [9.175, 3.369, 18.901], [9.269, 8.717, 23.073], [7.974, 6.966, 22.706], [3.969, 3.473, 21.127], [9.221, 6.969, 21.117], [6.827, 5.218, 23.135], [2.719, 3.464, 22.711], [7.975, 10.466, 22.702], [5.386, 1.717, 21.611], [9.224, 10.469, 21.117], [2.721, 10.464, 22.708], [8.12, 5.085, 18.9], [4.085, 3.392, 19.045], [2.197, 10.023, 17.875], [3.629, 3.779, 15.83], [2.721, 6.964, 22.711], [5.387, 8.718, 21.61], [3.911, 10.579, 18.883], [0.092, 5.242, 19.412], [-0.081, 1.625, 19.447], [2.344, 1.295, 14.678], [9.017, 0.67, 15.865], [4.242, 7.48, 14.119], [2.254, 3.175, 14.292], [5.279, 7.014, 16.965], [7.513, 7.475, 18.286], [7.882, 1.807, 12.104], [0.158, 7.017, 17.438], [5.123, 3.904, 12.846], [0.78, 4.62, 13.887], [1.719, 4.273, 12.165], [5.533, 0.344, 14.882], [4.455, 2.11, 14.833], [6.163, 8.872, 17.489], [6.253, 8.926, 15.346], [-0.338, 10.54, 17.481], [0.778, 8.876, 16.747], [5.651, 5.566, 11.954], [9.584, 3.758, 14.585], [6.582, 1.743, 17.695], [9.85, 9.434, 15.08], [2.356, 8.401, 12.676]]}, "run_times": ["melt and quench of 2 cells with the learned potential PET-MAD, 64 runs (165 atoms): 1,986 to 4,777 s each on 4 vCPUs (AMD EPYC, Intel Xeon).", "r²SCAN relaxation, 128 runs (165 atoms): 116 to 967 s each on 16 vCPUs (AMD EPYC, Intel Xeon).", "HSE06 single point, 4 runs (165 atoms): 430 to 681 s each on 16 vCPUs (AMD EPYC)."]}